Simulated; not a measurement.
{"formula": "MgHgSe2", "space_group": "Pmn2_1", "property": "Raman spectrum", "method": {"name": "harmonic modes at Γ, from force constants by displacements in r²SCAN+rVV10, and Born charges and Raman tensors by perturbation theory in r²SCAN, with Placzek's formula for a powder's areas at 532 nm and 300 K, off resonance", "program": "The DFT code, with our own scripts for the modes, their symmetries and their areas", "known_error": "In our tests on 40 insulators, half of 110 measured Raman lines were met within 1.4%, and nine in ten within 7%; the line of largest area was the one that is measured strongest in 8 of 10 crystals (whose spectra we took from memory), and no efficiency was set against a measured one."}, "notes": ["Strongest means of largest area. Widths aren't calculated, and a narrow line may stand taller.", "Only a few kinds of bond are examined in naming a mode's motion, so it may also stretch others.", "The values leave out spin–orbit coupling.", "The remaining notes are on the crystal's structure and ground state.", "Without spin–orbit coupling, a narrow gap in r²SCAN+rVV10 of a compound of Sb, Te, Hg or Tl can be too wide as well as too narrow."], "caution": "Some of these results are doubtful; see the notes after them.", "values": {"lines_allowed_by_symmetry": 21, "strongest_line_cm-1": 64, "strongest_line_percent_of_area": 44, "strongest_line_efficiency_1e-9_per_cm_per_sr": 1100, "total_efficiency_1e-9_per_cm_per_sr": 2500, "lines": [{"frequency_cm-1": 18, "symmetry": "A2", "area_percent_of_strongest": null, "kinetic_energy_and_motion": "Hg 85%"}, {"frequency_cm-1": 25, "symmetry": "A1", "area_percent_of_strongest": null, "kinetic_energy_and_motion": "Hg 78%, Se 19%"}, {"frequency_cm-1": 35, "symmetry": "B1", "area_percent_of_strongest": null, "kinetic_energy_and_motion": "Se 55%, Hg 28%, Mg 17%"}, {"frequency_cm-1": 50, "symmetry": "B2", "area_percent_of_strongest": null, "kinetic_energy_and_motion": "Hg 70%, Se 24%"}, {"frequency_cm-1": 64, "symmetry": "A1", "area_percent_of_strongest": 100, "kinetic_energy_and_motion": "Se 54%, Hg 28%, Mg 18%"}, {"frequency_cm-1": 65, "symmetry": "A2", "area_percent_of_strongest": "<1", "kinetic_energy_and_motion": "Se 76%, Mg 24%"}, {"frequency_cm-1": 100, "symmetry": "B2", "area_percent_of_strongest": 9, "kinetic_energy_and_motion": "Hg 51%, Se 42%"}, {"frequency_cm-1": 125, "symmetry": "A1", "area_percent_of_strongest": 20, "kinetic_energy_and_motion": "Se 72%, Hg 16%"}, {"frequency_cm-1": 137, "symmetry": "B1", "area_percent_of_strongest": 7, "kinetic_energy_and_motion": "Se 80%, Hg 20%; stretches Hg–Se"}, {"frequency_cm-1": 153, "symmetry": "B2", "area_percent_of_strongest": 3, "kinetic_energy_and_motion": "Se 82%, Hg 16%; stretches Hg–Se"}, {"frequency_cm-1": 159, "symmetry": "A2", "area_percent_of_strongest": "<1", "kinetic_energy_and_motion": "Se 85%; stretches Hg–Se"}, {"frequency_cm-1": 161, "symmetry": "A1", "area_percent_of_strongest": 26, "kinetic_energy_and_motion": "Se 88%; stretches Hg–Se"}, {"frequency_cm-1": 162, "symmetry": "B2", "area_percent_of_strongest": 12, "kinetic_energy_and_motion": "Se 84%; stretches Hg–Se"}, {"frequency_cm-1": 163, "symmetry": "A1", "area_percent_of_strongest": 15, "kinetic_energy_and_motion": "Se 83%; stretches Hg–Se"}, {"frequency_cm-1": 172, "symmetry": "B2", "area_percent_of_strongest": "<1", "kinetic_energy_and_motion": "Se 100%; stretches Hg–Se"}, {"frequency_cm-1": 270, "symmetry": "A1", "area_percent_of_strongest": 14, "kinetic_energy_and_motion": "Mg 77%, Se 23%; stretches Mg–Se"}, {"frequency_cm-1": 277, "symmetry": "B2", "area_percent_of_strongest": 3, "kinetic_energy_and_motion": "Mg 81%, Se 18%; stretches Mg–Se"}, {"frequency_cm-1": 278, "symmetry": "A2", "area_percent_of_strongest": "<1", "kinetic_energy_and_motion": "Mg 76%, Se 24%; stretches Mg–Se"}, {"frequency_cm-1": 284, "symmetry": "B1", "area_percent_of_strongest": 3, "kinetic_energy_and_motion": "Mg 76%, Se 24%; stretches Mg–Se"}, {"frequency_cm-1": 287, "symmetry": "A1", "area_percent_of_strongest": 8, "kinetic_energy_and_motion": "Mg 80%, Se 20%; stretches Mg–Se"}, {"frequency_cm-1": 299, "symmetry": "B2", "area_percent_of_strongest": 1, "kinetic_energy_and_motion": "Mg 92%; stretches Mg–Se"}], "optical_modes_by_where_symmetry_allows_them": {"Raman": "4A2", "Raman and infrared": "7A1 + 3B1 + 7B2"}, "mean_electronic_permittivity": 6.72}, "structure": {"cell": {"a": 4.28, "b": 8.49, "c": 6.04}, "sites": [["Mg", "2a", 0, 0.1226, 0], ["Hg", "2a", 0, 0.6329, 0.0058], ["Se", "2a", 0, 0.3696, 0.2439], ["Se", "2a", 0, 0.8865, 0.266]], "relaxed_in": "r²SCAN+rVV10", "starting_structure": "a calculated one from the Alexandria database"}, "ground_state": {"method": "r²SCAN+rVV10", "program": "dft", "energy_above_hull_meV_per_atom": 35, "magnetic_order": "none"}, "notes_on_the_results": {"notes": ["Its lines under 50 cm⁻¹ aren't counted among the strongest, in the shares or in the efficiencies. They lie close to the laser's own line, and their areas go nearly as the inverse square of an unsure frequency. As calculated, and in percent of the strongest line above 50 cm⁻¹, those areas are 1 at 18, 139 at 25, 206 at 35 and 52 at 50 cm⁻¹.", "In the vibration at 64 cm⁻¹, with the largest move of an atom taken as 0.1 Å, the first-order changes of length include −0.03 to +0.03 Å for Hg–Se (2.66 to 2.67 Å long).", "For the three strongest lines above 50 cm⁻¹, the sites with at least 15% of the kinetic energy are: Se2 (54%), Hg (28%) and Mg (18%) in the A1 line at 64 cm⁻¹; Se2 (86%) in the A1 line at 161 cm⁻¹; Se1 (67%) and Hg (16%) in the A1 line at 125 cm⁻¹. An element's sites are numbered in the structure's order.", "With a least direct gap of only 0.89 eV in r²SCAN+rVV10, the Raman strengths are rough, and in our test a gap of 1.2 eV gave ZnO the wrong strongest line. They grow fast as a gap narrows, so any error in the gap shows in them, and a laser of 2.33 eV that is near the real gap, or above it, gives other strengths, by resonance.", "The lowest frequency is too near zero to tell whether the crystal would distort, since for such a vibration a real one under 20 cm⁻¹ can't be told from an imaginary one.", "Polar modes are given at their transverse frequencies, with only the Raman area that is scattered within about 15 cm⁻¹ of those. Their longitudinal and oblique waves scatter at other frequencies, up to 315 cm⁻¹, and are left out of the lines, the total and the shares.", "A separate calculation of its harmonic spectrum, by frozen waves, found no imaginary mode at its own wavevectors."]}, "run_times": {"this_property": ["r²SCAN+rVV10 finite-difference Γ-point phonons with their ground state (8 atoms, 108 k-points): 7 s on one H100 GPU.", "r²SCAN DFPT permittivity and Born charges with their ground state (8 atoms, 108 k-points, 256-point k-mesh for the density and further k-points of its own for the field's response): 4.6 min on 4 vCPUs (Intel Xeon Platinum 8488C).", "r²SCAN DFPT Raman tensors and χ⁽²⁾ with their ground state (8 atoms, 72 k-points, 350-point k-mesh for the density and further k-points of its own for the field's response): 5.7 min on 16 vCPUs (AMD EPYC).", "Together these used 1.8 vCPU-hours and 7 s of an H100."]}}